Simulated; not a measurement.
{"formula": "PbSbO2Cl", "space_group": "Cmcm", "property": "Seebeck coefficient against doping and temperature", "of": {"carriers": "electrons"}, "method": {"name": "Boltzmann equation at a constant relaxation time, on HSE06's bands with spin–orbit coupling, as our own script fitted them to its levels and r²SCAN's", "program": "The DFT code and BoltzTraP2 26.3.1", "known_error": "In our only tests with gaps over 1 eV in r²SCAN, on three oxides and TiCoSb, whose gaps reach 2.2 eV, it fell short of all 14 measured coefficients, typically by a third."}, "notes": ["BoltzTraP2 interpolated the bands from 187 k-points that symmetry leaves distinct, and misses further points near the edges by about 1 meV.", "Each mass is that of one parabolic band with as many electrons and the same conductivity or Seebeck coefficient.", "The values without an axis are for grains of all orientations side by side.", "While one sign of carrier conducts, the coefficient depends on how the relaxation time changes with energy, and not on its length. The second set of values has scattering in proportion to the density of states, which in doped crystals missed measurements by more, nearly always falling short, and sometimes had the wrong sign.", "Doping only moves the Fermi level in the static crystal's bands, which is crude at 10²¹ per cm³. Phonon drag and polarons are left out, and whether the crystal can be so doped or so heated isn't calculated.", "The remaining notes are on the crystal's structure and ground state.", "The gap in r²SCAN is typically 20 to 30% too narrow, by our tests.", "With spin–orbit coupling a gap in r²SCAN is usually too narrow, so it needn't be nearer the real one than the gap without."], "caution": "Some of these results are doubtful; see the notes after them.", "values": {"net_doping_per_cm3": [1e+18, 1e+19, 1e+20, 1e+21], "seebeck_coefficient_microvolt_per_K": {"300 K": [-359, -174, -51, null], "600 K": [-451, -257, -97, null], "900 K": [-507, -311, -137, null]}, "seebeck_coefficient_with_scattering_by_density_of_states_microvolt_per_K": {"300 K": [-309, -132, -28, null], "600 K": [-398, -207, -57, null], "900 K": [-450, -255, -85, null]}, "seebeck_coefficient_by_axis_microvolt_per_K": {"a": {"300 K": [-360, -175, -52, null], "600 K": [-453, -260, -100, null], "900 K": [-510, -315, -142, null]}, "b": {"300 K": [-357, -171, -47, null], "600 K": [-446, -252, -89, null], "900 K": [-497, -301, -124, null]}, "c": {"300 K": [-360, -175, -52, null], "600 K": [-452, -259, -99, null], "900 K": [-509, -314, -140, null]}}, "conductivity_over_relaxation_time_1e18_per_ohm_m_s": {"300 K": [0.079, 0.78, 7.0, null], "600 K": [0.075, 0.74, 6.8, null], "900 K": [0.071, 0.71, 6.6, null]}, "conductivity_over_relaxation_time_by_axis_1e18_per_ohm_m_s": {"a": {"300 K": [0.083, 0.82, 7.6, null], "600 K": [0.08, 0.79, 7.5, null], "900 K": [0.077, 0.76, 7.2, null]}, "b": {"300 K": [0.061, 0.6, 5.1, null], "600 K": [0.057, 0.56, 4.9, null], "900 K": [0.052, 0.52, 4.5, null]}, "c": {"300 K": [0.092, 0.9, 8.4, null], "600 K": [0.088, 0.87, 8.2, null], "900 K": [0.084, 0.84, 7.9, null]}}, "fermi_level_above_the_conduction_band_bottom_eV": {"300 K": [-0.04, 0.03, 0.21, null], "600 K": [-0.14, -0.01, 0.19, null], "900 K": [-0.26, -0.08, 0.17, null]}, "conductivity_mass_in_electron_masses": {"300 K": [0.36, 0.36, 0.4, null], "600 K": [0.38, 0.38, 0.41, null], "900 K": [0.4, 0.4, 0.43, null]}, "seebeck_mass_in_electron_masses": {"300 K": [0.35, 0.35, 0.37, null], "600 K": [0.36, 0.36, 0.37, null], "900 K": [0.37, 0.37, 0.39, null]}, "highest_power_factor_over_relaxation_time_1e10_W_per_m_K2_s": {"300 K": 2.5, "600 K": 6.8, "900 K": 13}, "doping_at_that_power_factor_per_cm3": {"300 K": 2e+19, "600 K": 5e+19, "900 K": 5e+20}, "seebeck_coefficient_at_that_power_factor_microvolt_per_K": {"300 K": -132, "600 K": -133, "900 K": -70}, "with_a_coefficient_of_at_least_100_microvolt_per_K": {"highest_power_factor_over_relaxation_time_1e10_W_per_m_K2_s": {"900 K": 12}, "doping_at_that_power_factor_per_cm3": {"900 K": 1e+20}, "seebeck_coefficient_at_that_power_factor_microvolt_per_K": {"900 K": -132}}, "gap_of_these_bands_eV": 2.68}, "structure": {"cell": {"a": 5.632, "b": 12.356, "c": 5.457}, "sites": [["Pb", "4c", 0, 0.1178, 0.25], ["Sb", "4c", 0, 0.4215, 0.25], ["O", "8e", 0.2741, 0, 0], ["Cl", "4c", 0, 0.7569, 0.25]], "relaxed_in": "r²SCAN", "starting_structure": "a measured one from the Crystallography Open Database"}, "ground_state": {"method": "r²SCAN", "program": "dft", "energy_above_hull_meV_per_atom": 0, "magnetic_order": "none"}, "notes_on_the_results": {"notes": ["The bands are r²SCAN's, corrected by a fit to HSE06's own levels at 39 k-points. Near the edges the fit misses a point that is left out of it by about 1 meV, on average.", "The bands have a gap of 2.68 eV, against a gap of 2.20 eV in r²SCAN with spin–orbit coupling.", "Within 0.3 eV of their bottom, the conduction bands have minima at Γ (one valley).", "A null Seebeck coefficient at one doping is where the Fermi level would lie over 0.5 eV beyond the gap, which wasn't calculated.", "The highest power factor is sought among the dopings of 10¹⁷ to 10²¹ per cm³ that give the coefficient the carriers' own sign, and leave the Fermi level within 0.5 eV of the gap. At 900 K it is still rising at one of those limits. At 900 K its coefficient is under 100 μV/K in size, so the carriers' own conduction of heat would leave a poor thermoelectric."]}, "run_times": {"this_property": ["r²SCAN+SOC single point with band energies, 4 runs (10 atoms, 48 k-points): from 9 s (bands at 8 k-points) to 24 s (bands at 134 k-points) on 16 vCPUs, summing to 60 s.", "Gaussian-process model of a hybrid's correction to the bands, 3 runs: 1 to 2 s each on 4 vCPUs (AMD EPYC), summing to 4 s.", "HSE06+SOC single point with band energies, 2 runs (10 atoms, 3×3×3 k-mesh, light settings): 60 s (bands at 13 k-points) and 2.1 min (bands at 18 k-points) on 16 vCPUs (AMD EPYC).", "BoltzTraP2, band interpolation and Boltzmann transport (10 atoms, 6 bands, 187 irreducible k-points): 5 s on 4 vCPUs (AMD EPYC).", "BoltzTraP2, band interpolation and search for valleys (10 atoms, 6 bands, 187 irreducible k-points): 3 s on 4 vCPUs (AMD EPYC).", "Together these used 66 vCPU-minutes."]}}